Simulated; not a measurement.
{"material": "monolayer MoTe₂ on WSi₂(110)", "family": "contacts to monolayer semiconductors", "design": {"channel": "MoTe2", "contact": "WSi2", "face": null}, "system": "monolayer MoTe₂ on WSi₂(110)", "channel": "MoTe₂", "contact": "WSi₂", "contact_structure": "C11b", "contact_face": "(110)", "method": "One unstrained sheet on a slab of the contact, relaxed in r²SCAN+rVV10 by our DFT code, with 0.1 eV of Gaussian smearing, from a structure that the learned potential PET-MAD had chosen and relaxed. The Fermi level and the electrostatic potential are from r²SCAN+rVV10 single points in our DFT code. The work of separation is from r²SCAN+rVV10 single points on the whole and its two parts, in our DFT code. The free sheet's HSE06 band edges, from our DFT code, with corrections for spin–orbit coupling and the k-mesh from r²SCAN+rVV10 in VASP 6.6.1 (our patched build), are placed by the electrostatic potential at the sheet's innermost atoms. The values are the cells' weighted mean. The sheet can shift the work function even of this contact's underside, so that is taken from a single point on each bare slab, with the contact's atoms left in place, in r²SCAN+rVV10 in our DFT code. The change in the vacuum level is counted from that bare underside too, so it includes any change that the sheet makes by moving the contact's top atoms.", "check_against_measurements": {"summary": "Against published spectra of 18 monolayers on clean conductors (such as those of Bruix et al.), hole barriers were 0.20 eV off (root mean square, and 0.64 at worst), and the change from one channel to another 0.13 eV off, while three monolayer transistors' electron barriers (Xing et al. and Liu et al.) were 0.16 to 0.63 eV under the calculated ones. The change from one contact to another is much less sure: in those spectra it was 0.23 eV off, no better than predicting no change (0.20), and in devices, mostly of thicker flakes that were calculated as one sheet, it was 0.34 eV off against 0.42, a gain that rests on one laboratory's series, with only 5 of 14 large calculated changes measured at half their size or more. One more measured contact gave no result, as its relaxation didn't settle. A later comparison, with one spectrum each of MoSSe, WSSe, PtTe₂, phosphorene, arsenene and PbI₂ (such as that of Sakano et al.), was worse: their hole barriers were 0.38 eV off (0.73 for phosphorene), and a change of channel 0.41 eV, against 0.73 for predicting none. Beyond those, only the dichalcogenides of Mo and W, PtSe₂, InSe and GaSe were compared. The other properties, the metallic compounds and most of the other contacts weren't.", "properties": {"electron barrier": {"bar": "missed, with an error of 0.23 eV in a change of contact in spectra, against 0.20 for predicting no change, though it met the bar in devices and, over all the spectra, for a change of channel", "least_change_taken_as_resolved": "0.45 eV"}, "hole barrier": {"bar": "missed, with an error of 0.23 eV in a change of contact in spectra, against 0.20 for predicting no change, though it met the bar in devices and, over all the spectra, for a change of channel", "least_change_taken_as_resolved": "0.45 eV"}}, "failed": {"a barrier's change between two contacts, against spectra": "an error in a change of 0.23 eV, against a bar of 0.40 and 0.20 for predicting no change, though it beat that against devices"}}, "limits": "This is an ideal, clean and static contact to an undoped sheet, unlike a metal that is evaporated straight onto one. The free sheet's edges are moved rigidly, which leaves out the contact's screening of the gap and the mixing of their states. Barriers read from transistors can be far lower. Only pure Fe, Co and Ni have spin, and no charge density wave is looked for, though a contact's free top layer can relax into one. A thin slab's work function and the change in its vacuum level swing with its thickness, and the sheet can settle differently on each slab. Here the two slabs' changes are 0.05 eV apart (1.2% of the work function).", "caution": "Some of these results are doubtful; see the notes after them.", "definitions": "The electron barrier is the sheet's conduction edge less the Fermi level, and the hole barrier the Fermi level less its valence edge. The spacing is between the two facing planes of atoms. The work of separation parts the two without letting either relax.", "free_sheet": {"structure": "2H", "lattice_A": [3.539, 3.539], "ionisation_energy_eV": 5.079, "electron_affinity_eV": 3.703}, "values": {"electron_barrier_eV": 0.562, "hole_barrier_eV": 0.814, "work_function_of_slab_underside_eV": 4.417, "vacuum_level_change_on_adding_sheet_eV": -0.224, "rigid_work_of_separation_J_per_m2": 0.974, "spacing_between_outer_planes_A": 2.79}, "cells": [{"contact_thickness": "4 planes", "contact_strains": [0.0401, 0.0326], "area_A2": 75.92, "weight": 0.5, "values": {"electron_barrier_eV": 0.57, "hole_barrier_eV": 0.806, "work_function_of_slab_underside_eV": 4.451, "vacuum_level_change_on_adding_sheet_eV": -0.251, "rigid_work_of_separation_J_per_m2": 0.961, "spacing_between_outer_planes_A": 2.786}, "largest_force_eV_per_A": 0.017, "structure_from_learned_potential": {"cell_A": [[-1.769, 9.194, 0.0], [-7.078, -6.129, 0.0], [0.0, 0.0, 27.257]], "symbols": ["Mo", "Te", "Te", "Mo", "Te", "Te", "Mo", "Te", "Te", "Mo", "Te", "Te", "Mo", "Te", "Te", "Mo", "Te", "Te", "Mo", "Te", "Te", "W", "W", "W", "W", "Si", "Si", "Si", "Si", "Si", "Si", "Si", "Si", "W", "W", "W", "W", "Si", "Si", "Si", "Si", "Si", "Si", "Si", "Si", "W", "W", "W", "W", "Si", "Si", "Si", "Si", "Si", "Si", "Si", "Si", "W", "W", "W", "W", "Si", "Si", "Si", "Si", "Si", "Si", "Si", "Si"], "positions_A": [[-9.684, 0.484, 18.265], [-9.667, 2.455, 20.182], [-9.56, 2.603, 16.478], [-11.387, 3.5, 18.399], [-11.473, 5.56, 20.196], [-11.462, 5.561, 16.666], [-7.908, 3.539, 18.456], [-7.916, 5.584, 20.258], [-7.917, 5.589, 16.722], [-9.696, 6.606, 18.458], [-9.751, 8.67, 20.184], [-9.688, 8.508, 16.483], [-4.372, 3.616, 18.396], [-4.324, 5.626, 20.179], [-4.501, 5.653, 16.491], [-6.146, 6.614, 18.46], [-6.152, 8.674, 20.2], [-6.153, 8.664, 16.668], [-7.983, 9.629, 18.4], [-7.884, 11.702, 20.194], [-7.89, 11.704, 16.666], [-0.876, 4.658, 13.682], [-4.428, 1.526, 13.611], [-0.053, -0.029, 13.682], [-3.485, -3.098, 13.673], [-2.666, 6.654, 13.654], [-6.241, 3.592, 13.721], [-1.76, 2.072, 13.694], [-5.32, -0.996, 13.708], [-2.69, -0.554, 13.685], [-6.156, -3.6, 13.75], [-3.514, 4.044, 13.692], [-7.023, 1.047, 13.687], [-6.193, 0.0, 11.449], [-2.654, 3.065, 11.449], [-5.308, -4.597, 11.449], [-1.769, -1.532, 11.449], [-7.97, 2.052, 11.495], [-4.431, 5.117, 11.495], [-7.085, -2.545, 11.495], [-3.546, 0.52, 11.495], [-0.877, 1.013, 11.495], [-4.416, -2.052, 11.495], [-1.762, 5.61, 11.495], [-5.301, 2.545, 11.495], [-4.424, 1.532, 9.28], [-0.885, 4.597, 9.28], [-3.539, -3.065, 9.28], [0.0, 0.0, 9.28], [-6.2, 3.584, 9.224], [-2.662, 6.649, 9.224], [-5.316, -1.013, 9.224], [-1.777, 2.052, 9.224], [-6.185, -3.584, 9.224], [-2.646, -0.52, 9.224], [-7.07, 1.013, 9.224], [-3.531, 4.077, 9.224], [-2.654, 3.065, 7.12], [-6.193, 0.0, 7.12], [-1.769, -1.532, 7.12], [-5.308, -4.597, 7.12], [-4.431, 5.117, 7.0], [-7.97, 2.052, 7.0], [-3.546, 0.52, 7.0], [-7.085, -2.545, 7.0], [-4.416, -2.052, 7.0], [-0.877, 1.013, 7.0], [-5.301, 2.545, 7.0], [-1.762, 5.61, 7.0]]}, "structure_after_dft": {"cell_A": [[-1.769, 9.194, 0.0], [-7.078, -6.129, 0.0], [0.0, 0.0, 27.257]], "symbols": ["Mo", "Te", "Te", "Mo", "Te", "Te", "Mo", "Te", "Te", "Mo", "Te", "Te", "Mo", "Te", "Te", "Mo", "Te", "Te", "Mo", "Te", "Te", "W", "W", "W", "W", "Si", "Si", "Si", "Si", "Si", "Si", "Si", "Si", "W", "W", "W", "W", "Si", "Si", "Si", "Si", "Si", "Si", "Si", "Si", "W", "W", "W", "W", "Si", "Si", "Si", "Si", "Si", "Si", "Si", "Si", "W", "W", "W", "W", "Si", "Si", "Si", "Si", "Si", "Si", "Si", "Si"], "positions_A": [[-9.678, 0.442, 18.179], [-9.649, 2.419, 20.069], [-9.538, 2.55, 16.424], [-11.417, 3.452, 18.314], [-11.473, 5.492, 20.129], [-11.431, 5.478, 16.566], [-7.859, 3.495, 18.355], [-7.915, 5.526, 20.188], [-7.914, 5.548, 16.659], [-9.701, 6.525, 18.378], [-9.733, 8.619, 20.071], [-9.681, 8.46, 16.445], [-4.353, 3.507, 18.302], [-4.323, 5.564, 20.067], [-4.497, 5.613, 16.446], [-6.165, 6.575, 18.381], [-6.151, 8.626, 20.134], [-6.174, 8.596, 16.567], [-7.932, 9.611, 18.314], [-7.863, 11.66, 20.118], [-7.851, 11.663, 16.526], [-0.88, 4.663, 13.712], [-4.456, 1.505, 13.634], [-0.054, -0.03, 13.699], [-3.471, -3.091, 13.703], [-2.663, 6.639, 13.672], [-6.269, 3.595, 13.787], [-1.731, 2.084, 13.77], [-5.336, -1.003, 13.764], [-2.714, -0.554, 13.717], [-6.141, -3.612, 13.874], [-3.503, 4.032, 13.742], [-7.03, 1.064, 13.726], [-6.193, 0.0, 11.497], [-2.654, 3.065, 11.497], [-5.308, -4.597, 11.497], [-1.769, -1.532, 11.497], [-7.97, 2.052, 11.534], [-4.431, 5.117, 11.534], [-7.085, -2.545, 11.534], [-3.546, 0.52, 11.534], [-0.877, 1.013, 11.534], [-4.416, -2.052, 11.534], [-1.762, 5.61, 11.534], [-5.301, 2.545, 11.534], [-4.424, 1.532, 9.29], [-0.885, 4.597, 9.29], [-3.539, -3.065, 9.29], [0.0, 0.0, 9.29], [-6.2, 3.584, 9.262], [-2.662, 6.649, 9.262], [-5.316, -1.013, 9.262], [-1.777, 2.052, 9.262], [-6.185, -3.584, 9.262], [-2.646, -0.52, 9.262], [-7.07, 1.013, 9.262], [-3.531, 4.077, 9.262], [-2.654, 3.065, 7.169], [-6.193, 0.0, 7.169], [-1.769, -1.532, 7.169], [-5.308, -4.597, 7.169], [-4.431, 5.117, 7.022], [-7.97, 2.052, 7.022], [-3.546, 0.52, 7.022], [-7.085, -2.545, 7.022], [-4.416, -2.052, 7.022], [-0.877, 1.013, 7.022], [-5.301, 2.545, 7.022], [-1.762, 5.61, 7.022]]}}, {"contact_thickness": "5 planes", "contact_strains": [0.0401, 0.0326], "area_A2": 75.92, "weight": 0.5, "values": {"electron_barrier_eV": 0.554, "hole_barrier_eV": 0.822, "work_function_of_slab_underside_eV": 4.382, "vacuum_level_change_on_adding_sheet_eV": -0.197, "rigid_work_of_separation_J_per_m2": 0.988, "spacing_between_outer_planes_A": 2.795}, "largest_force_eV_per_A": 0.021, "structure_from_learned_potential": {"cell_A": [[-1.769, 9.194, 0.0], [-7.078, -6.129, 0.0], [0.0, 0.0, 29.507]], "symbols": ["Mo", "Te", "Te", "Mo", "Te", "Te", "Mo", "Te", "Te", "Mo", "Te", "Te", "Mo", "Te", "Te", "Mo", "Te", "Te", "Mo", "Te", "Te", "W", "W", "W", "W", "Si", "Si", "Si", "Si", "Si", "Si", "Si", "Si", "W", "W", "W", "W", "Si", "Si", "Si", "Si", "Si", "Si", "Si", "Si", "W", "W", "W", "W", "Si", "Si", "Si", "Si", "Si", "Si", "Si", "Si", "W", "W", "W", "W", "Si", "Si", "Si", "Si", "Si", "Si", "Si", "Si", "W", "W", "W", "W", "Si", "Si", "Si", "Si", "Si", "Si", "Si", "Si"], "positions_A": [[-10.499, -1.098, 20.65], [-10.583, 0.962, 22.448], [-10.573, 0.964, 18.919], [-12.331, 2.081, 20.648], [-12.282, 4.092, 22.431], [-12.458, 4.117, 18.742], [-8.806, 2.008, 20.708], [-8.86, 4.072, 22.432], [-8.799, 3.911, 18.733], [-10.565, 5.079, 20.515], [-10.547, 7.05, 22.432], [-10.442, 7.199, 18.729], [-5.255, 2.014, 20.711], [-5.263, 4.075, 22.451], [-5.263, 4.064, 18.919], [-7.092, 5.03, 20.649], [-6.996, 7.103, 22.444], [-7.001, 7.106, 18.915], [-8.788, 8.134, 20.704], [-8.796, 10.178, 22.507], [-8.797, 10.186, 18.972], [-0.936, 4.569, 15.922], [-4.371, 1.5, 15.911], [0.008, 0.059, 15.922], [-3.543, -3.07, 15.851], [-2.648, 6.669, 15.948], [-6.205, 3.605, 15.962], [-1.782, 2.057, 15.907], [-5.355, -1.004, 15.975], [-2.628, -0.555, 15.946], [-6.137, -3.552, 15.94], [-3.573, 4.043, 15.939], [-7.039, 0.995, 16.005], [-6.193, 0.0, 13.694], [-2.654, 3.065, 13.694], [-5.308, -4.597, 13.694], [-1.769, -1.532, 13.694], [-7.97, 2.052, 13.742], [-4.431, 5.117, 13.742], [-7.085, -2.545, 13.742], [-3.546, 0.52, 13.742], [-0.877, 1.013, 13.742], [-4.416, -2.052, 13.742], [-1.762, 5.61, 13.742], [-5.301, 2.545, 13.742], [-4.424, 1.532, 11.494], [-0.885, 4.597, 11.494], [-3.539, -3.065, 11.494], [0.0, 0.0, 11.494], [-6.2, 3.584, 11.482], [-2.662, 6.649, 11.482], [-5.316, -1.013, 11.482], [-1.777, 2.052, 11.482], [-6.185, -3.584, 11.482], [-2.646, -0.52, 11.482], [-7.07, 1.013, 11.482], [-3.531, 4.077, 11.482], [-2.654, 3.065, 9.285], [-6.193, 0.0, 9.285], [-1.769, -1.532, 9.285], [-5.308, -4.597, 9.285], [-4.431, 5.117, 9.233], [-7.97, 2.052, 9.233], [-3.546, 0.52, 9.233], [-7.085, -2.545, 9.233], [-4.416, -2.052, 9.233], [-0.877, 1.013, 9.233], [-5.301, 2.545, 9.233], [-1.762, 5.61, 9.233], [-0.885, 4.597, 7.129], [-4.424, 1.532, 7.129], [0.0, 0.0, 7.129], [-3.539, -3.065, 7.129], [-2.662, 6.649, 7.0], [-6.2, 3.584, 7.0], [-1.777, 2.052, 7.0], [-5.316, -1.013, 7.0], [-2.646, -0.52, 7.0], [-6.185, -3.584, 7.0], [-3.531, 4.077, 7.0], [-7.07, 1.013, 7.0]]}, "structure_after_dft": {"cell_A": [[-1.769, 9.194, 0.0], [-7.078, -6.129, 0.0], [0.0, 0.0, 29.507]], "symbols": ["Mo", "Te", "Te", "Mo", "Te", "Te", "Mo", "Te", "Te", "Mo", "Te", "Te", "Mo", "Te", "Te", "Mo", "Te", "Te", "Mo", "Te", "Te", "W", "W", "W", "W", "Si", "Si", "Si", "Si", "Si", "Si", "Si", "Si", "W", "W", "W", "W", "Si", "Si", "Si", "Si", "Si", "Si", "Si", "Si", "W", "W", "W", "W", "Si", "Si", "Si", "Si", "Si", "Si", "Si", "Si", "W", "W", "W", "W", "Si", "Si", "Si", "Si", "Si", "Si", "Si", "Si", "W", "W", "W", "W", "Si", "Si", "Si", "Si", "Si", "Si", "Si", "Si"], "positions_A": [[-10.519, -1.146, 20.563], [-10.576, 0.897, 22.378], [-10.527, 0.882, 18.826], [-12.302, 1.979, 20.549], [-12.273, 4.035, 22.314], [-12.452, 4.085, 18.69], [-8.8, 1.93, 20.631], [-8.837, 4.027, 22.318], [-8.787, 3.861, 18.691], [-10.552, 5.041, 20.424], [-10.518, 7.018, 22.315], [-10.408, 7.152, 18.671], [-5.27, 1.979, 20.629], [-5.256, 4.031, 22.382], [-5.278, 4.0, 18.813], [-7.035, 5.017, 20.559], [-6.965, 7.064, 22.364], [-6.948, 7.068, 18.77], [-8.729, 8.095, 20.6], [-8.784, 10.122, 22.439], [-8.788, 10.15, 18.904], [-0.942, 4.564, 15.936], [-4.356, 1.504, 15.938], [0.005, 0.066, 15.951], [-3.568, -3.087, 15.87], [-2.636, 6.681, 16.013], [-6.222, 3.601, 16.004], [-1.781, 2.045, 15.913], [-5.385, -0.997, 16.024], [-2.618, -0.571, 15.979], [-6.143, -3.538, 15.96], [-3.591, 4.041, 15.955], [-7.027, 0.979, 16.111], [-6.193, 0.0, 13.73], [-2.654, 3.065, 13.73], [-5.308, -4.597, 13.73], [-1.769, -1.532, 13.73], [-7.97, 2.052, 13.776], [-4.431, 5.117, 13.776], [-7.085, -2.545, 13.776], [-3.546, 0.52, 13.776], [-0.877, 1.013, 13.776], [-4.416, -2.052, 13.776], [-1.762, 5.61, 13.776], [-5.301, 2.545, 13.776], [-4.424, 1.532, 11.517], [-0.885, 4.597, 11.517], [-3.539, -3.065, 11.517], [0.0, 0.0, 11.517], [-6.2, 3.584, 11.515], [-2.662, 6.649, 11.515], [-5.316, -1.013, 11.515], [-1.777, 2.052, 11.515], [-6.185, -3.584, 11.515], [-2.646, -0.52, 11.515], [-7.07, 1.013, 11.515], [-3.531, 4.077, 11.515], [-2.654, 3.065, 9.292], [-6.193, 0.0, 9.292], [-1.769, -1.532, 9.292], [-5.308, -4.597, 9.292], [-4.431, 5.117, 9.263], [-7.97, 2.052, 9.263], [-3.546, 0.52, 9.263], [-7.085, -2.545, 9.263], [-4.416, -2.052, 9.263], [-0.877, 1.013, 9.263], [-5.301, 2.545, 9.263], [-1.762, 5.61, 9.263], [-0.885, 4.597, 7.174], [-4.424, 1.532, 7.174], [0.0, 0.0, 7.174], [-3.539, -3.065, 7.174], [-2.662, 6.649, 7.02], [-6.2, 3.584, 7.02], [-1.777, 2.052, 7.02], [-5.316, -1.013, 7.02], [-2.646, -0.52, 7.02], [-6.185, -3.584, 7.02], [-3.531, 4.077, 7.02], [-7.07, 1.013, 7.02]]}}], "notes_on_the_results": {"notes": ["some of the sheet's atoms lie about a bond's length from the contact's, so mixed states may lie in its gap"]}, "run_times": ["starting structure from the learned potential PET-MAD, 2 runs (69 to 81 atoms): 45 to 51 s each on 16 vCPUs (AMD EPYC).", "r²SCAN+rVV10 relaxation in our DFT code, 2 runs (69 to 81 atoms): 254 to 375 s each on 16 vCPUs (AMD EPYC).", "r²SCAN+rVV10 single point in our DFT code, 2 runs (69 to 81 atoms): 113 to 163 s each on 60 vCPUs (AMD EPYC).", "r²SCAN+rVV10 single points on the whole and its two parts in our DFT code, 2 runs (69 to 81 atoms): 96 to 108 s each on 16 vCPUs (AMD EPYC).", "single point in r²SCAN+rVV10, in our DFT code, 2 runs (48 to 60 atoms): 114 to 120 s each on 16 vCPUs (Intel Xeon)."]}